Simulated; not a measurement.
{"formula": "Sc3HfRu4", "space_group": "R-3m", "property": "relaxed structure and formation energy", "method": {"name": "r²SCAN", "program": "dft", "known_error": "On alloys and other crystals with few anions or none in our tests, it missed measured formation enthalpies by 0.05 eV per atom and volumes by 1.5% on average. Its competing phases and elements may have used any of our builds. Put on one zero, their energies agreed within 0.13 meV per atom in nine of ten, but about one magnetic run in fifty ended in another state."}, "notes": ["A learned potential took the relaxation's first steps, and DFT finished it. No distortion of lower symmetry was looked for, except any that an order of spins or orbitals brings, so the crystal may be unstable against one.", "The values with spin–orbit coupling rest on a further run, with no atom moved. All the others leave it out.", "The hull is built from a list of measured and predicted phases of these elements, in the same method. Most of those were relaxed by a learned potential and then loosely by DFT, which in a few left the potential's cell as it was.", "In our tests the cohesive energies of 22 transition metals missed by 0.4 eV per atom on average, and a compound carries its elements' errors in proportion.", "The states at the Fermi level are averaged over about 0.1 eV.", "A label such as Sc1 counts that element's sites, in the structure's order.", "The formation energy is relative to hcp Sc (ferromagnetic in r²SCAN, unlike the real metal; the moments lower that metal by about 40 meV per Sc atom), hcp Hf and hcp Ru.", "Our list of phases has no other structure of this formula, so none was compared."], "values": {"formation_energy_eV_per_atom": -0.666, "energy_above_hull_meV_per_atom": 0, "cohesive_energy_eV_per_atom": 6.12, "band_gap_eV": 0.0, "states_at_fermi_level_per_eV_per_atom": 0.62, "unenhanced_sommerfeld_coefficient_mJ_per_K2_per_mol_of_atoms": 1.47, "density_g_per_cm3": 9.09, "volume_Å3_per_atom": 16.38, "magnetic_order": "none", "formation_energy_with_spin_orbit_eV_per_atom": -0.666, "band_gap_with_spin_orbit_eV": 0.0, "states_at_fermi_level_with_spin_orbit_per_eV_per_atom": 0.64, "dimensions_of_bonding": 3, "is_polar": false, "nearest_neighbours_Å": {"Hf–Ru": 2.74, "Sc–Ru": 2.75}, "neighbours": {"Sc1": "8 Ru (6 at 2.78 and 2 at 2.79 Å) and 6 Sc at 3.18 Å", "Sc2": "8 Ru (3 at 2.75, 2 at 2.77 and 3 at 2.79 Å), 3 Sc at 3.18 Å and 3 Hf at 3.22 Å", "Hf": "8 Ru (2 at 2.74 and 6 at 2.76 Å) and 6 Sc at 3.22 Å", "Ru1": "3 Hf at 2.76 Å, 5 Sc (1 at 2.77 and 4 at 2.79 Å) and 6 Ru (3 at 3.17 and 3 at 3.20 Å)", "Ru2": "1 Hf at 2.74 Å, 7 Sc (3 at 2.75, 1 at 2.77 and 3 at 2.78 Å) and 6 Ru (3 at 3.20 and 3 at 3.23 Å)"}, "lowest_mixture_of_other_formulas": [{"formula": "Sc5HfRu6", "space_group": "Immm", "share_of_atoms": 0.75, "formation_energy_eV_per_atom": -0.63, "structure_is_from": "Alexandria"}, {"formula": "ScHfRu2", "space_group": "Fm-3m", "share_of_atoms": 0.25, "formation_energy_eV_per_atom": -0.764, "structure_is_from": "the Materials Project"}], "energy_above_that_mixture_meV_per_atom": -2}, "structure": {"cell": {"a": 4.528, "c": 22.141}, "sites": [["Sc", "3a", 0, 0, 0], ["Sc", "6c", 0, 0, 0.2513], ["Hf", "3b", 0, 0, 0.5], ["Ru", "6c", 0, 0, 0.1261], ["Ru", "6c", 0, 0, 0.3763]], "relaxed_in": "r²SCAN", "before_relaxation": {"source": "a calculated one from the Alexandria database", "space_group": "R-3m", "cell": {"a": 4.554, "c": 22.244}, "sites": [["Sc", "3a", 0, 0, 0], ["Sc", "6c", 0, 0, 0.2513], ["Hf", "3b", 0, 0, 0.5], ["Ru", "6c", 0, 0, 0.1262], ["Ru", "6c", 0, 0, 0.3763]]}}, "notes_on_the_results": {"notes": ["The relaxed crystal is itself among the listed phases, one from Alexandria.", "No lower state came from starting with parallel or opposed spins."]}, "run_times": {"relaxation_and_ground_state": ["The learned potential PET-MAD, first guess at the structure, which DFT may not use (8 atoms): 14 s on 4 vCPUs (AMD EPYC).", "r²SCAN single point, 11 runs: from 6 s (8 atoms, 256 k-points, light settings) to 34 s (16 atoms, 128 k-points, spin-polarised, light settings) on 4 vCPUs, summing to 3.1 min.", "r²SCAN relaxation (8 atoms, 256 k-points, 5 steps): 14 s on 4 vCPUs (AMD EPYC).", "r²SCAN single point with band energies (8 atoms, 392 k-points, bands at 180 k-points): 11 s on 16 vCPUs (AMD EPYC).", "r²SCAN single point with density of states (8 atoms, 196 k-points, 1,568-point k-mesh for the density of states): 22 s on 4 vCPUs (AMD EPYC).", "r²SCAN+SOC single point with density of states (8 atoms, 196 k-points, 1,568-point k-mesh for the density of states): 21 s on 16 vCPUs (AMD EPYC).", "Together these used 24 vCPU-minutes."]}}